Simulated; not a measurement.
{"formula": "KFeP2O7", "space_group": "P2_1/c", "property": "relaxed structure and formation energy", "method": {"name": "r²SCAN+U (U = 2.5 eV on Fe)", "program": "dft", "known_error": "On oxides and halides with a U in our tests, it missed measured formation enthalpies by 0.03 eV per atom and volumes by 1% on average. Its competing phases and elements may have used one too. Put on one zero, their energies agreed within 0.13 meV per atom in nine of ten, but about one magnetic run in fifty ended in another state."}, "notes": ["A learned potential took the relaxation's first steps, and DFT finished it. No distortion of lower symmetry was looked for, except any that an order of spins or orbitals brings, so the crystal may be unstable against one.", "The hull is built from a list of measured and predicted phases of these elements, in the same method. Most of those were relaxed by a learned potential and then loosely by DFT, which in a few left the potential's cell as it was.", "The energies of the metals with a U, and of O₂, F₂ and Cl₂, each have a shift that is fitted to measured formation enthalpies.", "A label such as P1 counts that element's sites, in the structure's order.", "The formation energy is relative to bcc K, Fe's fitted energy, black P (measured enthalpies usually start from red P or else from white P, which lies higher) and O₂'s fitted energy.", "Our list of phases has no other structure of this formula, so none was compared.", "In our tests on oxides, the gap in r²SCAN with a U missed measured ones by 0.5 eV on average, and was about as often too wide as too narrow.", "r²SCAN+U can choose the wrong magnetic order, or give one to a crystal that really has none."], "structure": {"cell": {"a": 7.361, "b": 10.065, "c": 8.238, "beta": 106.59}, "sites": [["K", "4e", 0.1758, 0.1776, 0.0539], ["Fe", "4e", 0.2355, 0.5993, 0.2607], ["P", "4e", 0.1333, 0.5967, 0.8304], ["P", "4e", 0.4426, 0.6381, 0.6918], ["O", "4e", 0.0025, 0.0065, 0.2218], ["O", "4e", 0.0798, 0.7341, 0.7538], ["O", "4e", 0.1428, 0.5911, 0.0141], ["O", "4e", 0.3206, 0.6074, 0.5144], ["O", "4e", 0.3421, 0.562, 0.8164], ["O", "4e", 0.3588, 0.0808, 0.7677], ["O", "4e", 0.4533, 0.7155, 0.2416]], "relaxed_in": "r²SCAN+U (U = 2.5 eV on Fe)", "before_relaxation": {"source": "a measured one from the Crystallography Open Database", "space_group": "P2_1/c", "cell": {"a": 7.352, "b": 9.987, "c": 8.187, "beta": 106.5}, "sites": [["K", "4e", 0.1788, 0.1798, 0.0532], ["Fe", "4e", 0.2357, 0.5997, 0.2601], ["P", "4e", 0.1336, 0.5954, 0.8299], ["P", "4e", 0.4417, 0.637, 0.6903], ["O", "4e", 0, 0.0066, 0.2223], ["O", "4e", 0.0814, 0.734, 0.754], ["O", "4e", 0.1458, 0.5893, 0.0141], ["O", "4e", 0.3213, 0.6075, 0.5123], ["O", "4e", 0.3403, 0.5595, 0.8131], ["O", "4e", 0.3601, 0.0795, 0.7684], ["O", "4e", 0.4521, 0.7161, 0.2412]]}}, "values": {"formation_energy_eV_per_atom": -2.406, "energy_above_hull_meV_per_atom": 0, "band_gap_eV": 2.88, "gap_is_direct": true, "least_direct_gap_eV": 2.88, "density_g_per_cm3": 3.05, "volume_Å3_per_atom": 13.29, "magnetic_order": "antiferromagnetic", "kind_of_order_is_decided_in_this_method": true, "net_moment_μB_per_formula_unit": 0.0, "dimensions_of_bonding": 3, "is_polar": false, "nearest_neighbours_Å": {"P–O": 1.5, "Fe–O": 1.95, "K–O": 2.74}, "neighbours": {"K": "10 O at 2.74 to 3.24 Å [1 more O at 3.61 Å]", "Fe": "6 O at 1.95 to 2.03 Å [FeO₆ octahedron, angles 84 to 99°]", "P1 and P2": "4 O at 1.50 to 1.62 Å", "O1 and O2": "1 P at 1.52 Å, 1 Fe at 2.02 to 2.03 Å (P–O–Fe 132 to 133°) and 2 K at 2.74 to 2.93 Å", "O3 and O4": "1 P at 1.50 to 1.51 Å, 1 Fe at 1.95 to 2.00 Å (P–O–Fe 160 to 162°) and 1 K at 3.11 to 3.24 Å", "O5": "2 P at 1.61 and 1.62 Å (124° apart) and 1 K at 3.24 Å", "O6": "1 P at 1.52 Å, 1 Fe at 2.02 Å (P–O–Fe 138°) and 2 K at 3.08 and 3.18 Å", "O7": "1 P at 1.53 Å, 1 Fe at 2.03 Å (P–O–Fe 127°) and 1 K at 2.79 Å"}, "shortest_distances_of_other_pairs_Å": {"K–P": 3.43, "K–Fe": 3.79}, "lowest_mixture_of_other_formulas": [{"formula": "K3Fe5(PO4)6", "space_group": "C2/c", "share_of_atoms": 0.576, "formation_energy_eV_per_atom": -2.315, "structure_is_from": "the Materials Project"}, {"formula": "KPO3", "space_group": "P2_1/c", "share_of_atoms": 0.227, "formation_energy_eV_per_atom": -2.539, "structure_is_from": "the Materials Project"}, {"formula": "FeP3O9", "space_group": "Cc", "share_of_atoms": 0.197, "formation_energy_eV_per_atom": -2.302, "structure_is_from": "the Materials Project"}], "energy_above_that_mixture_meV_per_atom": -42}, "measured": ["Measured at an unlisted temperature: a = 7.352 Å, b = 9.987 Å, c = 8.187 Å and β = 106.50° (Riou et al., European Journal of Solid State Inorganic Chemistry 25, 215, 1988; COD 1001388). The relaxed volume is 1.5% larger. In the measured cell, the relaxed fractional coordinates put every atom within 0.04 Å of its measured place.", "Measured: volume 13.10 Å³/atom (diffraction)."], "notes_on_the_results": {"notes": ["Through its 6 O, Fe shares corners with 6 P. Through its 4 O, each P shares corners with 3 Fe and 1 P (P–O–P 124°). That count leaves out K.", "The relaxed crystal is itself among the listed phases, one from the Materials Project, and the Materials Project or the COD lists a sample in its space group.", "Occupations of the d shells' natural orbitals, out of 1 for each spin, with U = 2.5 eV on Fe: Fe, majority 1.00, 0.99 × 4 and minority 0.22, 0.20, 0.10, 0.09, 0.07.", "The band gap is direct, at the zone-boundary point k = (0.5, 0, 0). The conduction bands are as low at the zone-boundary point k = (0, 0.5, 0.5), to within 0.01 eV. Here k is in the reciprocal axes of the conventional cell."]}, "run_times": {"relaxation_and_ground_state": ["The learned potential PET-OMat, first guess at the structure, which DFT may not use (44 atoms): 10 s on 4 vCPUs (Intel Xeon).", "r²SCAN+U single point, 21 runs: from 8 s (44 atoms, 20 k-points, light settings) to 50 s (88 atoms, 12 k-points, spin-polarised, light settings) on 16 vCPUs (AMD EPYC), summing to 8.7 min.", "r²SCAN+U relaxation (44 atoms, 20 k-points, spin-polarised, 6 steps): 30 s on 16 vCPUs (AMD EPYC).", "r²SCAN+U single point with band energies, 2 runs (44 atoms, 72 k-points, spin-polarised): 72 s (bands at 37 k-points) and 1.9 min (bands at 98 k-points) on 16 vCPUs (AMD EPYC).", "Together these used 3.3 vCPU-hours."]}}